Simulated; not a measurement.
{"formula": "Ga2SbP", "space_group": "I-42d", "property": "point defect", "of": {"defect": "Sb vacancy"}, "method": {"name": "HSE06 supercell at one k-point, with the atoms held where r²SCAN left them after a search in PBEsol, and corrected for its size", "program": "VASP 6.6.1, with our DFT code for the band gap and the permittivities, and pydefect 0.10.1 for the correction", "known_error": "Seven anion vacancies' levels were 0.5 eV from measured ones on average."}, "notes": ["Only the nearest neighbours are listed, so longer bonds may be left out.", "The remaining notes are on the crystal's structure and ground state.", "The gap in r²SCAN is typically 20 to 30% too narrow, by our tests.", "With spin–orbit coupling a gap in r²SCAN is usually too narrow, so it needn't be nearer the real one than the gap without."], "caution": "Some of these results are doubtful; see the notes after them.", "values": {"host_band_gap_eV": 1.6, "stable_charges": [3, 1, -1, -3], "further_charges_may_be_stable": true, "transition_levels": [{"charges": "+3/+1", "above_valence_band_eV": 0.12, "below_conduction_band_eV": 1.47}, {"charges": "+1/-1", "above_valence_band_eV": 0.81, "below_conduction_band_eV": 0.79}, {"charges": "-1/-3", "above_valence_band_eV": 1.34, "below_conduction_band_eV": 0.26}]}, "structure": {"cell": {"a": 5.795, "c": 11.494}, "sites": [["Ga", "8d", 0.2872, 0.25, 0.125], ["Sb", "4a", 0, 0, 0], ["P", "4b", 0, 0, 0.5]], "relaxed_in": "r²SCAN", "starting_structure": "a calculated one from the Alexandria database"}, "ground_state": {"method": "r²SCAN", "program": "our DFT code", "energy_above_hull_meV_per_atom": 37, "magnetic_order": "none"}, "notes_on_the_results": {"notes": ["Charges from +3 to −3 were calculated, in a supercell of 48 atoms whose images lie 10.8 Å apart. There, at one mean-value k-point, away from Γ, VASP relaxed 20 defect structures with PBEsol, and then, with r²SCAN, the best at each charge that the defect held. A relaxation stops, often at its first step in the second functional, once it is predicted to gain under 4 meV more in the first or 8 meV in the second, and that gain is counted. One that runs out of steps may have up to 50 meV left. The size correction (after Kumagai and Oba) uses a static permittivity of 14.0.", "VASP then ran HSE06 on seven of the defect's structures and on the perfect cell, with the atoms held. Those are the states that were stable in r²SCAN or might become so, and the hybrid hasn't tested any other charge. The valence-band top is the perfect cell's highest level, moved by r²SCAN's step from its k-point to the true top, and the gap of 1.6 eV is HSE06's by our DFT code. These values leave out spin–orbit coupling, which narrows the ground state's gap by 0.10 eV.", "As the Fermi level rises through the gap, the defect's charge goes from +3 to +1, then −1, then −3. (+3/+1) lies 0.12 eV above the valence-band top and 1.47 eV below the conduction-band bottom. It takes more than one electron at once (negative U), and there the charge +2 lies 0.11 eV higher. (+1/−1) lies 0.81 eV above the valence-band top and 0.79 eV below the conduction-band bottom. It takes more than one electron at once, but there the charge 0 lies 0.08 eV higher, so near that a negative U isn't shown. (−1/−3) lies 1.34 eV above the valence-band top and 0.26 eV below the conduction-band bottom. It takes more than one electron at once, but there the charge −2 lies 0.04 eV higher, so near that a negative U isn't shown.", "Counting from the valence-band top, the study from r²SCAN's energies, in the same gap, has (+1/−1) at 0.67 eV; (−1/−3) at 1.21 eV.", "At a charge of +3, its 4 nearest Ga (at first 2.63 Å away) move about 0.45 Å outwards. At a charge of +1, its 4 nearest Ga (at first 2.63 Å away) move by up to 0.4 Å outwards and 0.6 Å inwards. At a charge of −1, one Ga atom nearby moves 1.1 Å towards the site, and then has 2 P at 2.55 to 2.84 Å, 2 Ga at 2.79 to 2.83 Å and 1 Sb at 2.92 Å, while one other Ga atom moves 0.6 Å towards the site. At a charge of −3, its 4 nearest Ga (at first 2.63 Å away) move about 0.7 Å inwards.", "That near the valence-band top, and at so high a charge, (+3/+1) may not lie in the gap at all, given the error of the correction for the cell's size. That near the conduction-band bottom, and at so high a charge, (−1/−3) may not lie in the gap at all, given the error of the correction for the cell's size."]}, "run_times": {"this_property": ["Our DFT code, r²SCAN single point (8 atoms, 75 k-points): 10 s on 4 vCPUs (Intel Xeon Platinum 8259CL).", "Our DFT code, HSE06 single point with band energies (8 atoms, 75 k-points, bands at 3 k-points): 62 s on 16 vCPUs (Intel Xeon).", "Our DFT code, r²SCAN single point with band energies (8 atoms, 5×5×5 k-mesh, bands at 4 k-points): 13 s on 4 vCPUs (Intel Xeon Platinum 8259CL).", "Our DFT code, r²SCAN DFPT Γ-point phonons, permittivity and Born charges with their ground state (8 atoms, 147 k-points, 9×9×9 k-mesh for the density and further k-points of its own for the field's response): 66 s on 16 vCPUs (AMD EPYC).", "pydefect, finite-size charge corrections, 30 runs: 2 to 4 s each on 4 vCPUs, summing to 82 s.", "Its runs, timed or not, include those on the perfect crystal, and the semilocal search for the defect's structures."]}}